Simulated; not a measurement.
{"material": "amorphous Mo₇₇Fe₂₃", "nominal_atomic_percent": {"Fe": 23.0, "Mo": 77.0}, "how_its_cells_were_made": "The learned potential PET-OMat-S 1.0 cooled 6 melts of about 100 atoms (starting temperature 2100 to 2200 K) at 16 to 150 K/ps, with its pressure corrected to DFT's, to 45% of their starting temperature, and then to 300 K in a few ps. VASP, in r²SCAN at one k-point, with collinear spin from a ferromagnetic start, then relaxed each glass's atoms and volume at 0 K. So fast a quench leaves more disorder than a real glass has, and the composition may really crystallise or unmix.", "cell": "Number 5 of 6. One cell's values scatter about the glass's.", "atoms_in_the_cell": {"Fe": 23, "Mo": 77}, "structure": {"method": "A learned potential's quench, relaxed in r²SCAN by VASP.", "cubic_cell_side_angstrom": 11.465, "positions_angstrom": {"Fe": [[10.94, 5.67, 1.99], [9.25, 6.91, 5.96], [8.66, 10.62, 2.84], [1.57, 0.91, 0.82], [11.46, 9.85, 8.32], [1.85, 3.24, 7.32], [3.65, 6.68, 2.76], [10.96, 10.42, 4.08], [1.0, 8.57, 10.36], [4.92, 3.4, 10.32], [6.68, 2.81, 5.38], [7.76, 7.24, 10.48], [6.25, 5.99, 8.37], [6.28, 8.4, 8.86], [8.49, 1.39, 1.93], [8.46, 2.36, 11.08], [2.32, 6.55, 9.39], [8.11, 1.55, 6.96], [7.15, 4.48, 10.56], [2.83, 4.74, 10.96], [6.24, 9.9, 2.5], [10.04, 9.32, 10.26], [7.76, 10.01, 10.07]], "Mo": [[9.13, 8.72, 8.06], [0.49, 11.18, 10.44], [3.7, 5.73, 4.87], [11.16, 9.91, 1.3], [0.55, 4.37, 9.15], [3.73, 8.75, 9.57], [5.01, 6.44, 10.33], [5.97, 5.26, 3.46], [4.27, 0.32, 1.91], [10.92, 2.16, 10.54], [5.94, 7.41, 1.58], [6.78, 1.52, 9.52], [7.81, 3.42, 3.39], [0.63, 3.43, 0.87], [6.45, 0.99, 3.39], [11.0, 3.61, 3.79], [2.57, 8.26, 4.89], [0.47, 1.26, 4.97], [3.85, 9.12, 2.4], [8.12, 5.93, 1.37], [1.74, 10.69, 3.08], [0.87, 1.02, 7.99], [7.41, 10.61, 7.51], [3.15, 7.25, 0.42], [8.78, 3.96, 5.99], [9.81, 5.0, 10.73], [8.64, 5.85, 8.3], [4.4, 9.71, 6.8], [3.68, 4.61, 8.56], [5.45, 9.29, 11.39], [4.17, 0.81, 10.92], [4.08, 10.94, 4.36], [9.0, 9.48, 5.28], [4.92, 4.99, 1.15], [9.08, 1.25, 4.58], [1.53, 10.48, 6.01], [9.41, 0.01, 0.18], [9.52, 0.35, 8.98], [6.91, 8.1, 6.52], [6.23, 2.64, 1.01], [9.56, 3.5, 1.56], [6.51, 3.58, 7.93], [1.84, 5.92, 6.84], [9.14, 5.6, 3.83], [8.26, 8.94, 1.0], [4.52, 2.98, 3.64], [10.92, 1.09, 2.36], [1.95, 8.41, 7.73], [6.73, 5.67, 5.83], [2.56, 10.05, 0.36], [5.44, 10.87, 9.18], [10.66, 2.48, 6.89], [5.61, 0.95, 6.48], [5.18, 8.04, 4.48], [4.29, 7.04, 7.29], [7.63, 7.87, 3.72], [9.03, 3.27, 8.76], [1.24, 7.9, 2.01], [2.56, 10.86, 8.74], [2.16, 2.38, 9.98], [10.24, 7.49, 0.32], [3.43, 2.82, 1.02], [1.89, 3.83, 4.94], [11.0, 6.97, 8.71], [6.64, 10.42, 4.94], [0.69, 6.36, 4.25], [4.39, 3.72, 6.23], [6.73, 0.12, 0.54], [10.15, 8.02, 3.11], [2.07, 1.97, 3.06], [11.35, 8.31, 6.0], [2.15, 4.9, 2.35], [3.02, 1.24, 5.94], [10.23, 11.21, 6.58], [11.01, 5.11, 6.49], [4.02, 1.79, 8.34], [0.8, 6.06, 11.35]]}}, "density": {"method": "The volume that VASP's r²SCAN gave after the learned potential's quench.", "known_error": "Against 31 measured amorphous metals it was 3% high on average, and its root-mean-square error in a change was 9%.", "g_per_cm3": 9.56}}